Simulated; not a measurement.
{"formula": "CuTi2(PO4)3", "space_group": "R-3c", "property": "surface energy and band edges", "of": {"face": "(1 1 -2 6)", "terminations": ["O (out of 4 O), with O at 0.09 Å, O (out of P2O) at 0.19 Å, Ti2O2 at 0.41 Å, PO2 at 0.66 Å, half a plane of Cu at 0.82 Å, 2 P (out of P2O) at 1.39 Å, 3 O (out of 4 O) at 1.72 Å and O at 1.83 Å beneath it as cut", "O (out of 4 O), with O at 0.09 Å, O (out of P2O) at 0.19 Å, Ti2O2 at 0.41 Å, PO2 at 0.66 Å, half a plane of Cu at 0.82 Å, 2 P (out of P2O) at 1.39 Å, 3 O (out of 4 O) at 1.72 Å and O at 1.83 Å beneath it as cut"]}, "method": {"name": "r²SCAN on a slab", "program": "dft"}, "notes": ["The cut isn't flat, but goes round some atoms.", "The cut breaks 7.3 Ti–O (1.98 Å) and 6.1 Cu–O (2.27 Å) bonds per nm², for the two new faces together.", "The slab's two sides end in the same planes, but their atoms may lie differently, so its energy and stress are their means, and any pair of numbers has one for each.", "The slab is bare and stoichiometric. A learned potential (PET-OMat) chose its cut and starting positions, from which r²SCAN relaxed it, with its middle held.", "The remaining notes are on the crystal's structure and ground state.", "r²SCAN binds monovalent Cu in oxides too weakly against divalent Cu and the metal, by about 0.1 eV for each Cu atom in our test against measurement. So it makes Cu₂O unstable against CuO and Cu, though the real one is stable.", "r²SCAN puts Cu's and Ag's filled d levels too high, so such a compound's gap is typically 0.8 to 1.5 eV too narrow, and can close."], "caution": "Some of these results are doubtful; see the notes after them.", "values": {"mean_surface_energy_J_per_m2": null, "ionisation_energy_eV": null, "electron_affinity_eV": null}, "structure": {"cell": {"a": 8.572, "c": 20.879}, "sites": [["Cu", "6b", 0, 0, 0], ["Ti", "12c", 0, 0, 0.1407], ["P", "18e", 0.2891, 0, 0.25], ["O", "36f", 0.0026, 0.1885, 0.19], ["O", "36f", 0.024, 0.1892, 0.9194]], "relaxed_in": "r²SCAN", "starting_structure": "a calculated one from the Materials Project", "slab": {"atoms": 144, "thickness_A": 10.8, "surface_cell": {"a": 12.1, "b": 14.83, "gamma": 66.0}}}, "ground_state": {"method": "r²SCAN", "program": "dft", "energy_above_hull_meV_per_atom": 13, "magnetic_order": "none"}, "notes_on_the_results": {"notes": ["More than 3.5 Å below the face, neighbouring atoms move 2.3 Å against each other as the slab relaxes, so it may no longer be a piece of this crystal. So its figures are unreliable, and none is given as a value."], "on_the_method": {"known_error": "None applies, since it gives no value."}}, "run_times": {"this_property": ["The learned potential PET-OMat, first guess at the structure, which DFT may not use (36 atoms): 9 s on 4 vCPUs (AMD EPYC).", "The learned potential PET-OMat, screening and relaxations of candidate slabs, 5 runs: from 9 s (at most 128 atoms) to 24 min (at most 128 atoms, 8 faces) on 16 vCPUs (AMD EPYC), summing to 52 min.", "r²SCAN relaxation in a fixed cell, 5 runs (cell with vacuum): from 49 s (72 atoms, 9 k-points, 5 steps) to 3.4 min (144 atoms, 4 k-points, 6 steps) on 16 vCPUs (Intel Xeon), summing to 12 min.", "r²SCAN single point, 12 runs: from 29 s (36 atoms, 96 k-points) to 27 min (216 atoms, 20 k-points, cell with vacuum) on 16 vCPUs (Intel Xeon), summing to 48 min.", "r²SCAN single point with band energies, 2 runs (cell with vacuum): 3.8 min (108 atoms, 16 k-points, bands at 16 k-points) and 5.8 min (180 atoms, 12 k-points, bands at 14 k-points) on 16 vCPUs (Intel Xeon).", "r²SCAN single point with band energies (36 atoms, 50 k-points, bands at 1 k-point): 46 s on 4 vCPUs (Intel Xeon).", "HSE06 single point with band energies (36 atoms, 50 k-points, bands at 2 k-points): 99 s on 16 vCPUs (Intel Xeon).", "HSE06 single point (72 atoms, 4 k-points, cell with vacuum): 1.7 min on 16 vCPUs (Intel Xeon).", "Together these used 33 vCPU-hours.", "These runs were for 3 cuts of its faces together."]}}